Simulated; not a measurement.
{"formula": "MgSeO3", "space_group": "Pnma", "property": "band gap under pressure", "method": {"name": "r²SCAN, from cells of slightly less and more volume with the shape and atoms relaxed, at 0 K", "program": "dft", "known_error": "In our tests of r²SCAN on nine mostly stiff crystals without moments, the gap's dE/d ln V was on average 1.0 eV from the measured one and its dE/dP 7 meV per GPa, though a soft crystal's error per GPa can be many times that."}, "notes": ["The remaining notes are on the crystal's structure and ground state.", "A crystal with this formula and space group has been made, but this one began from another, predicted structure, and needn't have the same arrangement of atoms.", "The gap in r²SCAN is typically 20 to 30% too narrow, by our tests."], "caution": "Some of these results are doubtful; see the notes after them.", "structure": {"cell": {"a": 5.584, "b": 5.393, "c": 9.163}, "sites": [["Mg", "4c", 0.0022, 0.25, 0.226], ["Se", "4c", 0.3921, 0.25, 0.9086], ["O", "4c", 0.2719, 0.25, 0.0786], ["O", "8d", 0.2411, 0.5021, 0.3277]], "relaxed_in": "r²SCAN", "starting_structure": "a calculated one from the Open Quantum Materials Database"}, "values": {"gap_slope_with_pressure_meV_per_GPa": -4.1, "gap_slope_with_log_volume_eV": 0.31, "least_direct_gap_slope_with_log_volume_eV": -1.19, "hydrostatic_bulk_modulus_GPa": 75.6}, "ground_state": {"method": "r²SCAN", "program": "dft", "energy_above_hull_meV_per_atom": 45, "band_gap_eV": 5.09, "magnetic_order": "none"}, "notes_on_the_results": {"notes": ["With 2% less and more volume (steps of 0.02 in ln V), and the shape and atoms relaxed, the pressure changes by +1.57 and −1.46 GPa, which is a bulk modulus of 75.6 GPa. Each 1% of volume changes a by 0.53%, b by 0.18% and c by 0.29%.", "The r²SCAN gap changes by −8 meV when squeezed and by +4 meV when stretched, so dE/d ln V is 0.31 eV and dE/dP is −4.1 meV per GPa. The two sides differ, so that slope is rough.", "The least direct gap changes by +23 meV when squeezed and by −24 meV when stretched, so its dE/d ln V is −1.19 eV and its dE/dP is 15.7 meV per GPa.", "A slope of under 1 eV in the volume is within the method's error, so even its sign is unsure.", "The remaining notes are on the crystal's structure and ground state.", "The crystal lies 45 meV per atom above another structure of this formula, one built by analogy with a form of NiSeO₃, in space group C2/c."]}, "run_times": {"this_property": ["r²SCAN relaxation in a fixed cell, 6 runs (20 atoms, 150 k-points): from 14 s (2 steps) to 40 s (6 steps) on 16 vCPUs (Intel Xeon), summing to 2.6 min.", "r²SCAN single point with band energies, 3 runs (20 atoms, 36 k-points, bands at 23 k-points): 27 to 28 s each on 4 vCPUs (Intel Xeon), summing to 82 s.", "Together these used 48 vCPU-minutes."]}}